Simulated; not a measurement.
{"material": "amorphous SiO₂/largely crystalline HfO₂ with an oxide layer of 75% Sn and 25% Nb", "family": "dipole layers between amorphous silica and largely crystalline hafnia", "design": {"dopant": "Sn", "codopant": "Nb", "share": 25}, "added_cations_1e14_per_cm2": {"Nb": 1.81, "Sn": 5.44}, "method": "Learned potentials made this structure. NEP89 quenched the two films, and PET-MAD relaxed them, and then, with every mass set to 25 u, melted the middle of the stack at 5000 K, held it at 3200 K for 4.5 ps, cooled it to 1400 K in 9 ps and then to 100 K, and relaxed it. r²SCAN at 500 eV (PAW, Γ point, dipole correction) then relaxed it for up to 12 steps, towards 0.12 eV/Å. Atoms tagged 0 stayed where the potentials put them, and those tagged 2 moved as one body. The undoped stacks' and crystalline oxides' values were calculated beforehand in the DFT code, with the same PAW files. A threshold shift is the vacuum step of a blank, which is the same stack with a layer of HfO₂, less this stack's.", "check_against_measurements": "This method missed its check: for six elements, differences between mean shifts were 0.32 V off, where 0.25 was allowed and predicting no change gives 0.44. That supports a large change's direction, and not its size. The other quantities are unchecked. No measured shift was compared for Nb. No measured shift was compared for Sn.", "limits": "There is no silicon channel, gate metal or fixed charge, and the layer was put at the interface by hand. The potentials have no explicit long-range electrostatics. PET-MAD's energies favour large dipoles more than r²SCAN's do, so it probably exaggerates differences between layers. The slab's free faces can set its gap. The melt's height is fixed by an assumed volume for each oxide, which the added thickness mostly repeats.", "note": "This is one small glass. Its step scatters from glass to glass by 0.6 to 1.2 V, depending on the layer, so only the mean of many is a prediction. A state's shares are as the DFT code divides it among the atoms, and another division would give other shares.", "zero_of_the_shifts": "The blank only adds HfO₂ to HfO₂, which should shift nothing, yet its vacuum step lies 0.26 ± 0.05 V from that of the stack with no layer, for an unknown cause. So the zero of these shifts is unsure by about that much, and those from the blank were mostly more negative than the measured ones. This layer's mean shift is negative from the blank and positive from the stack with no layer, so the calculation doesn't show which way it moves a threshold.", "threshold_shift_of_all_cells_V": {"mean": -0.129, "standard_error": 0.076, "cells": 112, "mean_from_the_stack_with_no_layer": 0.129}, "r2SCAN": {"vacuum_step_hafnia_less_silica_eV": -1.437, "slab_gap_eV": 3.226, "highest_filled_state_shares": {"O": 0.94, "Si": 0.0, "Hf": 0.06, "Sn": 0.0, "Nb": 0.0}, "lowest_empty_state_shares": {"O": 0.59, "Si": 0.03, "Hf": 0.04, "Sn": 0.32, "Nb": 0.03}, "threshold_shift_V": 0.049, "largest_force_left_eV_per_angstrom": 0.104, "dopants": {"Nb": {"effective_coordination_number": 5.41, "oxygen_bond_angstrom": 1.991, "share_of_its_oxygens_on_Si": 0.23, "share_of_its_oxygens_on_Hf": 0.77}, "Sn": {"effective_coordination_number": 4.48, "oxygen_bond_angstrom": 2.007, "share_of_its_oxygens_on_Si": 0.48, "share_of_its_oxygens_on_Hf": 0.48}}, "Si_O_Si_bridges": 41, "oxygens_on_one_Si": 15, "O_O_bonds": 0}, "structure_from_the_learned_potentials": {"cell_angstrom": [10.5, 10.5, 29.0], "elements": "O O O Si O O Si Si O O O O O O Si O O Si Si O O O Si O O Si Si Si Si O O O Si Si O O O O O O O O O Si O Si O O O O O O Si Si Si O Si O Si O Si O O Si O Si Si O O O O O O O Hf O O O Hf O O O Hf O O O O Hf Hf Hf O Hf Hf Hf O Hf Hf O Hf O Hf Hf O O O Hf Hf O O O O O Hf O O O Hf O O O Hf Hf O Hf O Hf Hf O O O O O O O O O Hf O O O O O O O Sn O O Sn Sn Nb O O O O O O Sn Sn O O O O Sn O Nb O O O O", "tags": "0010101110110011100001100000111101010111100011001100110001111111000011002121222112111212221121211121112122122111121222122221211111122211222212121111111111111111111111111", "positions_angstrom": [[1.993, 1.491, 8.64], [4.124, 2.274, 7.243], [2.093, 9.191, 11.996], [9.264, 4.665, 5.719], [8.771, 9.296, 10.114], [5.684, 2.677, 5.212], [5.035, 9.293, 9.125], [2.755, 2.874, 11.111], [8.089, 1.252, 9.74], [8.797, 4.752, 7.273], [7.856, 8.79, 12.702], [0.851, 5.681, 9.376], [2.145, 7.383, 7.703], [10.11, 0.345, 8.395], [8.337, 4.979, 10.899], [10.193, 8.248, 12.206], [3.377, 3.321, 9.647], [0.971, 0.713, 7.632], [4.201, 2.12, 5.637], [4.209, 0.537, 5.275], [8.827, 8.846, 5.728], [2.585, 1.255, 11.251], [8.671, 10.462, 8.969], [0.707, 1.694, 6.35], [6.186, 9.282, 5.708], [2.077, 8.446, 6.47], [9.853, 7.606, 6.038], [4.667, 9.713, 6.096], [6.705, 1.069, 10.566], [7.341, 4.379, 12.035], [5.777, 2.357, 10.395], [7.669, 6.339, 10.261], [0.854, 7.152, 8.668], [4.296, 0.254, 16.381], [7.365, 2.613, 7.342], [4.335, 10.294, 12.549], [4.688, 10.034, 7.684], [3.689, 9.495, 10.039], [1.593, 6.48, 11.734], [0.877, 8.229, 9.876], [6.55, 4.95, 8.452], [10.065, 7.369, 7.664], [2.804, 2.816, 5.064], [7.881, 3.848, 8.26], [6.083, 10.212, 9.936], [9.995, 0.762, 13.648], [1.689, 9.894, 7.075], [1.978, 3.761, 7.341], [9.793, 5.281, 11.498], [3.021, 1.354, 16.035], [3.549, 8.567, 5.795], [7.71, 10.076, 7.732], [3.199, 10.236, 11.419], [0.819, 5.249, 10.961], [2.926, 2.761, 8.21], [8.186, 3.61, 5.046], [1.425, 3.113, 5.956], [5.64, 7.732, 8.997], [9.019, 9.334, 11.699], [9.715, 0.253, 12.138], [6.213, 6.224, 9.478], [9.792, 2.336, 13.856], [7.07, 0.803, 12.123], [1.149, 8.02, 11.467], [9.304, 6.249, 5.302], [7.235, 2.443, 5.72], [7.643, 9.903, 6.121], [7.726, 0.898, 5.429], [8.54, 3.826, 9.723], [1.396, 3.763, 11.235], [0.268, 4.088, 5.385], [0.856, 7.983, 5.487], [8.301, 4.873, 23.902], [9.449, 8.413, 20.166], [1.757, 3.12, 23.526], [8.972, 10.352, 14.626], [8.299, 1.374, 23.898], [0.286, 10.122, 22.141], [9.672, 8.371, 22.427], [5.678, 10.19, 15.331], [4.179, 1.299, 20.318], [0.284, 3.123, 22.139], [7.851, 10.442, 16.543], [9.425, 6.541, 14.78], [1.27, 6.626, 18.279], [3.008, 10.128, 21.943], [6.754, 10.447, 18.166], [1.758, 10.122, 23.528], [1.758, 6.62, 23.522], [7.008, 6.621, 23.53], [4.141, 10.456, 18.056], [0.166, 1.368, 18.667], [4.424, 8.373, 22.424], [2.939, 10.048, 19.756], [3.052, 8.373, 23.894], [7.979, 10.077, 19.852], [7.858, 6.733, 19.8], [6.904, 8.395, 19.971], [7.005, 3.121, 23.527], [1.486, 3.755, 15.317], [7.942, 3.248, 19.859], [0.112, 4.939, 18.614], [0.609, 1.372, 23.954], [1.436, 10.154, 18.104], [3.052, 4.871, 23.892], [9.672, 1.372, 22.427], [6.408, 3.176, 15.832], [5.861, 8.375, 23.954], [5.534, 3.12, 22.136], [9.491, 3.041, 18.612], [6.95, 1.473, 20.141], [9.478, 1.14, 20.306], [5.469, 1.499, 18.748], [3.01, 6.623, 21.938], [9.333, 4.994, 20.226], [5.536, 6.623, 22.14], [4.419, 1.371, 22.427], [0.611, 4.874, 23.952], [4.037, 8.384, 20.285], [8.26, 10.122, 21.943], [7.007, 10.122, 23.526], [9.67, 4.872, 22.427], [8.302, 8.372, 23.9], [2.67, 3.193, 19.927], [0.611, 8.369, 23.953], [2.79, 6.708, 19.803], [0.204, 8.378, 18.451], [3.21, 9.535, 15.862], [9.715, 4.695, 16.713], [1.603, 8.458, 19.92], [6.732, 4.951, 20.068], [8.258, 6.622, 21.944], [0.286, 6.621, 22.132], [5.86, 4.871, 23.951], [1.471, 3.288, 18.102], [9.237, 6.777, 18.171], [4.423, 4.871, 22.422], [5.858, 1.371, 23.953], [3.005, 3.117, 21.939], [3.051, 1.373, 23.902], [7.879, 8.39, 16.051], [8.256, 3.125, 21.942], [1.596, 4.898, 20.101], [5.538, 10.123, 22.134], [5.751, 0.618, 13.551], [0.949, 0.224, 14.182], [4.694, 4.314, 16.425], [8.256, 6.223, 16.409], [5.506, 3.976, 11.486], [5.3, 4.965, 18.548], [0.356, 8.775, 16.245], [0.274, 1.341, 16.551], [4.044, 6.282, 18.25], [5.333, 1.577, 16.689], [3.799, 3.424, 12.231], [9.254, 10.165, 18.106], [10.12, 3.059, 15.669], [2.941, 3.311, 16.536], [4.173, 4.87, 20.286], [1.69, 1.391, 19.968], [6.774, 6.134, 17.926], [6.595, 3.26, 18.195], [8.951, 8.318, 14.316], [7.256, 4.852, 15.434], [1.458, 10.24, 15.965], [5.106, 5.658, 10.534], [8.113, 1.96, 16.123], [4.036, 3.143, 18.46], [5.801, 2.505, 14.055]]}, "structure_after_r2SCAN": {"cell_angstrom": [10.5, 10.5, 29.0], "elements": "O O O Si O O Si Si O O O O O O Si O O Si Si O O O Si O O Si Si Si Si O O O Si Si O O O O O O O O O Si O Si O O O O O O Si Si Si O Si O Si O Si O O Si O Si Si O O O O O O O Hf O O O Hf O O O Hf O O O O Hf Hf Hf O Hf Hf Hf O Hf Hf O Hf O Hf Hf O O O Hf Hf O O O O O Hf O O O Hf O O O Hf Hf O Hf O Hf Hf O O O O O O O O O Hf O O O O O O O Sn O O Sn Sn Nb O O O O O O Sn Sn O O O O Sn O Nb O O O O", "tags": "0010101110110011100001100000111101010111100011001100110001111111000011002121222112111212221121211121112122122111121222122221211111122211222212121111111111111111111111111", "positions_angstrom": [[1.993, 1.491, 8.64], [4.124, 2.274, 7.243], [2.135, 9.189, 11.992], [9.264, 4.665, 5.719], [8.779, 9.267, 10.065], [5.684, 2.677, 5.212], [5.033, 9.279, 9.129], [2.753, 2.895, 11.096], [8.085, 1.248, 9.726], [8.797, 4.752, 7.273], [7.908, 8.791, 12.658], [0.847, 5.685, 9.37], [2.145, 7.383, 7.703], [10.11, 0.345, 8.395], [8.355, 4.97, 10.905], [10.241, 8.281, 12.194], [3.377, 3.331, 9.638], [0.971, 0.713, 7.632], [4.201, 2.12, 5.637], [4.209, 0.537, 5.275], [8.827, 8.846, 5.728], [2.559, 1.275, 11.233], [8.673, 10.462, 8.957], [0.707, 1.694, 6.35], [6.186, 9.282, 5.708], [2.077, 8.446, 6.47], [9.853, 7.606, 6.038], [4.667, 9.713, 6.096], [6.711, 1.057, 10.557], [7.411, 4.355, 12.071], [5.766, 2.339, 10.472], [7.67, 6.327, 10.283], [0.854, 7.152, 8.668], [4.324, 0.38, 16.258], [7.365, 2.613, 7.342], [4.334, 10.368, 12.52], [4.688, 10.034, 7.684], [3.686, 9.521, 10.028], [1.62, 6.481, 11.722], [0.894, 8.234, 9.872], [6.555, 4.946, 8.465], [10.065, 7.369, 7.664], [2.804, 2.816, 5.064], [7.881, 3.848, 8.26], [6.09, 10.196, 9.937], [10.037, 0.837, 13.5], [1.689, 9.894, 7.075], [1.978, 3.761, 7.341], [9.806, 5.306, 11.497], [3.03, 1.467, 15.918], [3.549, 8.567, 5.795], [7.71, 10.076, 7.732], [3.193, 10.271, 11.396], [0.826, 5.257, 10.954], [2.926, 2.761, 8.21], [8.186, 3.61, 5.046], [1.425, 3.113, 5.956], [5.603, 7.699, 9.045], [9.047, 9.333, 11.639], [9.751, 0.271, 12.016], [6.202, 6.186, 9.527], [9.834, 2.414, 13.691], [7.124, 0.783, 12.109], [1.193, 8.023, 11.454], [9.304, 6.249, 5.302], [7.235, 2.443, 5.72], [7.643, 9.903, 6.121], [7.726, 0.898, 5.429], [8.555, 3.828, 9.719], [1.384, 3.768, 11.216], [0.268, 4.088, 5.385], [0.856, 7.983, 5.487], [8.344, 5.007, 23.752], [9.49, 8.53, 20.014], [1.8, 3.254, 23.376], [9.033, 10.445, 14.508], [8.342, 1.507, 23.748], [0.328, 10.255, 21.991], [9.715, 8.504, 22.278], [5.706, 10.319, 15.238], [4.232, 1.442, 20.163], [0.326, 3.256, 21.989], [7.911, 10.539, 16.402], [9.5, 6.612, 14.694], [1.322, 6.752, 18.138], [3.051, 10.262, 21.793], [6.807, 10.604, 18.015], [1.801, 10.255, 23.379], [1.801, 6.753, 23.372], [7.051, 6.754, 23.38], [4.196, 10.591, 17.924], [0.206, 1.478, 18.527], [4.467, 8.507, 22.275], [2.979, 10.181, 19.612], [3.095, 8.507, 23.745], [8.023, 10.21, 19.705], [7.907, 6.866, 19.659], [6.95, 8.527, 19.82], [7.047, 3.254, 23.377], [1.541, 3.86, 15.148], [7.974, 3.406, 19.711], [0.16, 5.064, 18.462], [0.652, 1.506, 23.805], [1.48, 10.274, 17.965], [3.095, 5.004, 23.743], [9.714, 1.505, 22.277], [6.446, 3.308, 15.683], [5.904, 8.508, 23.805], [5.577, 3.254, 21.987], [9.548, 3.159, 18.509], [6.998, 1.627, 19.99], [9.54, 1.222, 20.158], [5.522, 1.641, 18.596], [3.053, 6.756, 21.789], [9.366, 5.14, 20.07], [5.579, 6.756, 21.99], [4.462, 1.504, 22.277], [0.654, 5.008, 23.802], [4.075, 8.518, 20.129], [8.302, 10.255, 21.794], [7.05, 10.255, 23.377], [9.713, 5.005, 22.278], [8.345, 8.505, 23.75], [2.718, 3.324, 19.781], [0.654, 8.502, 23.803], [2.828, 6.849, 19.654], [0.246, 8.498, 18.301], [3.248, 9.659, 15.738], [9.738, 4.765, 16.572], [1.641, 8.589, 19.775], [6.749, 5.09, 19.938], [8.301, 6.755, 21.794], [0.329, 6.754, 21.983], [5.902, 5.005, 23.802], [1.535, 3.427, 17.94], [9.292, 6.885, 18.018], [4.466, 5.005, 22.273], [5.901, 1.504, 23.803], [3.048, 3.25, 21.79], [3.093, 1.506, 23.753], [7.924, 8.481, 15.93], [8.299, 3.258, 21.793], [1.631, 5.019, 19.954], [5.581, 10.256, 21.984], [5.75, 0.731, 13.467], [1.002, 0.325, 14.039], [4.719, 4.44, 16.252], [8.29, 6.322, 16.281], [5.554, 3.922, 11.644], [5.33, 5.106, 18.41], [0.383, 8.887, 16.101], [0.299, 1.455, 16.404], [4.09, 6.426, 18.099], [5.327, 1.743, 16.53], [3.766, 3.436, 12.239], [9.301, 10.271, 17.958], [10.184, 3.164, 15.486], [2.982, 3.434, 16.386], [4.215, 4.998, 20.134], [1.735, 1.529, 19.816], [6.827, 6.253, 17.795], [6.65, 3.404, 18.028], [9.068, 8.399, 14.239], [7.262, 4.994, 15.294], [1.497, 10.356, 15.822], [5.154, 5.577, 10.617], [8.11, 2.054, 15.942], [4.094, 3.293, 18.314], [5.825, 2.671, 13.848]]}, "run_times": ["melt and quench of 2 cells with the learned potential PET-MAD, 64 runs (169 atoms): 3,264 to 5,570 s each on 4 vCPUs (AMD EPYC, Intel Xeon).", "r²SCAN relaxation, 126 runs (169 atoms): 157 to 1,310 s each on 16 vCPUs (AMD EPYC, Intel Xeon).", "HSE06 single point, 3 runs (169 atoms): 434 to 859 s each on 16 vCPUs (AMD EPYC, Intel Xeon)."]}